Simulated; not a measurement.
{"formula": "KNaSmNbO5", "space_group": "P4/nmm", "property": "large polarons", "method": {"name": "r²SCAN, by Fröhlich's model and Feynman's solution of it, from the band masses, the Born charges and the vibrations at Γ", "program": "our DFT code", "known_error": "In our tests on six simple semiconductors and halides, the electrons' coupling lay within 20% of the value that follows from measurements in five (listed by Devreese, arXiv:cond-mat/0004497) and was half of it in CuCl (whose measured phonon we took from memory), and holes, edges of d or f bands and compounds of Pb, Bi or Po weren't tested; none of those tests used our PAW files with 4f in the core."}, "notes": ["With 4f held in the core, the band edges are those of the other electrons, and the real crystal may have a 4f level between them.", "Masses are in electron masses, at the polar phonons' energy from each band edge, and α is the Fröhlich coupling. The model leaves out short-range forces, which can trap a carrier whatever its α.", "The remaining notes are on the crystal's structure and ground state.", "Sm is calculated as trivalent, with its 4f electrons held in the core, so their moment and levels are left out. Its PAW file is pslibrary's, regenerated with an added f projector that was set by agreement with VASP.", "Sm's empty 4f level may really lie below the conduction band, and narrow the gap.", "The gap in r²SCAN is usually too narrow, unless a real 4f level lies inside it."], "caution": "Some of these results are doubtful; see the notes after them.", "values": {"electron_frohlich_coupling": 3.49, "electron_polaron_binding_meV": 190, "electron_polaron_mass_m_e": 1.8, "hole_frohlich_coupling": 5.87, "hole_polaron_binding_meV": null, "hole_polaron_mass_m_e": null, "mean_longitudinal_polar_phonon_meV": 52}, "structure": {"origin_choice": 2, "cell": {"a": 5.685, "c": 8.23}, "sites": [["K", "2a", 0.75, 0.25, 0], ["Na", "2c", 0.25, 0.25, 0.2413], ["Sm", "2b", 0.75, 0.25, 0.5], ["Nb", "2c", 0.25, 0.25, 0.7414], ["O", "2c", 0.25, 0.25, 0.9651], ["O", "8j", 0.0186, 0.0186, 0.6692]], "relaxed_in": "r²SCAN", "starting_structure": "a calculated one from the Materials Project"}, "ground_state": {"method": "r²SCAN", "program": "our DFT code", "energy_above_hull_meV_per_atom": 0, "magnetic_order_without_4f_moments": "none"}, "notes_on_the_results": {"notes": ["ε∞ is 3.37 and ε₀ is 13.1, and 1/ε∞ − 1/ε₀, as a mean over directions, is 0.220. The longitudinal polar modes that screen most lie between 22 and 94 meV. One mean stands for them only roughly.", "Electrons, at Z: the conductivity mass is 0.85, and α uses ⟨√m⟩² = 0.86. Summed over the polar modes, α is 3.49, and with a mean phonon of 52 meV the length √(ħ/2mω) is 9.2 Å. The polaron is bound by 190 meV, and its mass is 1.8.", "Holes, at Γ: the conductivity mass is 1.7, and α uses ⟨√m⟩² = 2.2. Summed over the polar modes, α is 5.87, and with a mean phonon of 49 meV the length √(ħ/2mω) is 5.9 Å. The polaron is bound by 321 meV, and its mass is 73. With the band's anisotropy, the coupling is taken to add to the polaron's mass as α = 8.41 would in a round band. By direction and band, the masses run from about 1.0 to 29 or more, so one mass stands for them only roughly. The polaron's binding and mass count as no value, since so strongly coupled a carrier may well trap itself and hop, which a large polaron's model doesn't describe."]}, "run_times": {"this_property": ["Our DFT code, r²SCAN DFPT Γ-point phonons, permittivity and Born charges with their ground state (18 atoms, 36 k-points): 3.0 min on 16 vCPUs (AMD EPYC).", "Our DFT code, r²SCAN single point with band energies, 2 runs (18 atoms, 36 k-points, bands at 49 k-points): 8 to 9 s each on 16 vCPUs (AMD EPYC).", "Together these used 52 vCPU-minutes."]}}